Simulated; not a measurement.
{"formula": "Pb2TiO4", "space_group": "Pnma", "property": "barrier to an ion's migration", "of": {"ion": "Pb", "charge": 2, "mechanism": "interstitial", "path": "the easiest"}, "method": {"name": "a search for hops in the learned potential PET-MAD, which gave no path to be calculated in r²SCAN", "program": "UPET 0.3.1 and ASE 3.30", "known_error": "For insulators' own interstitials we have compared only four barriers with measurements, and plain r²SCAN was 0.2 to 0.4 eV too low for F in three fluorites, and 0.06 for Ag in AgBr."}, "notes": ["Within one search, any second potential only recalculates the energies, with no atom moved, and its figures aren't given here.", "The values leave out spin–orbit coupling.", "The remaining notes are on the crystal's structure and ground state.", "The gap in r²SCAN is typically 20 to 30% too narrow, by our tests.", "With spin–orbit coupling a gap in r²SCAN is usually too narrow, so it needn't be nearer the real one than the gap without."], "caution": "The crystal's structure or ground state is in some doubt; see the notes after the results.", "structure": {"cell": {"a": 11.866, "b": 7.437, "c": 5.643}, "sites": [["Pb", "4a", 0, 0, 0], ["Pb", "4c", 0.2194, 0.25, 0.4924], ["Ti", "4c", 0.4015, 0.25, 0.9314], ["O", "4c", 0.0416, 0.25, 0.708], ["O", "4c", 0.4111, 0.25, 0.2548], ["O", "8d", 0.1672, 0.5589, 0.2909]], "relaxed_in": "r²SCAN", "starting_structure": "a calculated one from the Alexandria database"}, "values": {"barrier_eV": null}, "ground_state": {"method": "r²SCAN", "program": "dft", "energy_above_hull_meV_per_atom": 104, "magnetic_order": "none"}, "notes_on_the_results": {"notes": ["No barrier is given, since the perfect crystal is unstable in the learned potential PET-MAD: relaxed from small random shifts, its atoms end up to 0.5 Å from their sites, and its energy falls by 10 meV per atom, which is too far for the search to follow hops between those sites. That rests on structures that the potential relaxed and DFT didn't.", "The remaining notes are on the crystal's structure and ground state.", "Another structure of this formula, one built by analogy in space group P4_2/mbc, lies 84 meV per atom below the crystal."]}, "run_times": {"this_property": ["The learned potential PET-MAD, relaxations and nudged elastic bands for an interstitial's hops, unfinished (57 atoms): 38 s on 16 vCPUs (AMD EPYC)."]}}